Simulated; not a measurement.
{"formula": "RbLiMoO4", "space_group": "Cc", "property": "effective masses", "method": {"name": "r²SCAN without spin–orbit coupling or phonons, as the bare bands' conductivity masses, averaged over each edge's carriers at 300 K", "program": "The DFT code and BoltzTraP2 26.3.1"}, "notes": ["A carrier's mass is the harmonic mean over directions.", "The distance to the next band is the least at one k-point, among the states within 0.1 eV of the edge.", "Coordinates of k are in the reciprocal axes of the conventional cell.", "The remaining notes are on the crystal's structure and ground state.", "In a wide-gap oxide of Ti, V, Nb, Ta, Mo or W, the gap in r²SCAN is typically 0 to 15% below the measured edge of absorption, by our tests."], "caution": "Some of these results are doubtful; see the notes after them.", "values": {"electron_mass_mₑ": 10, "electron_masses_by_direction_mₑ": {"at 6° from the normal to the ab plane": 6.0, "along b": 15, "at 6° from a": 16}, "electron_density_of_states_mass_mₑ": 18, "effective_density_of_conduction_states_at_300_K_per_cm3": 2e+21, "conduction_bottom_at": "near k = (0, 0.64, 0)", "distance_to_the_next_conduction_band_eV": 0.0, "hole_mass_mₑ": 9.3, "hole_masses_by_direction_mₑ": {"along c": 4.8, "along b": 13, "normal to the bc plane": 26}, "hole_density_of_states_mass_mₑ": 11, "effective_density_of_valence_states_at_300_K_per_cm3": 9.4e+20, "valence_top_at": "zone-boundary point k = (1, 0, 0)", "distance_to_the_next_valence_band_eV": 0.0}, "structure": {"cell": {"a": 9.717, "b": 5.668, "c": 10.034, "beta": 111.07}, "sites": [["Rb", "4a", 0, 0.2187, 0], ["Li", "4a", 0.1194, 0.2407, 0.3708], ["Mo", "4a", 0.2444, 0.2499, 0.7468], ["O", "4a", 0.1152, 0.0594, 0.7783], ["O", "4a", 0.2022, 0.4546, 0.2739], ["O", "4a", 0.236, 0.2118, 0.5693], ["O", "4a", 0.4243, 0.1851, 0.8661]], "relaxed_in": "r²SCAN", "starting_structure": "a calculated one from the Materials Project"}, "ground_state": {"method": "r²SCAN", "program": "dft", "energy_above_hull_meV_per_atom": 0, "magnetic_order": "none"}, "notes_on_the_results": {"notes": ["The conduction band comes within 0.02 eV of its bottom at the zone-boundary point k = (1, 0, 0) too."], "on_the_method": {"known_error": "We have no test on bands as narrow as its electrons' and holes', whose masses depend strongly on the functional, and whose real carriers often hop as small polarons."}}, "run_times": {"this_property": ["r²SCAN single point with band energies, 5 runs (14 atoms, 32 k-points): from 8 s (bands at 59 k-points) to 15 s (bands at 293 k-points) on 16 vCPUs (AMD EPYC), summing to 64 s.", "r²SCAN single point with band energies (14 atoms, 32 k-points, bands at 1 k-point): 11 s on 4 vCPUs (AMD EPYC).", "BoltzTraP2, band interpolation and Boltzmann transport (14 atoms, 12 bands, 437 irreducible k-points): 7 s on 4 vCPUs (Intel Xeon).", "Together these used 18 vCPU-minutes."]}}